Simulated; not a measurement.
{"formula": "Na2PO3F", "space_group": "P2_12_12_1", "property": "band gap", "method": {"name": "HSE06, without phonons or spin–orbit coupling, but for the values that name the coupling", "program": "dft"}, "values": {"band_gap_eV": 6.56, "gap_type": "direct", "valence_top_at": "Γ", "conduction_bottom_at": "Γ", "least_direct_gap_eV": 6.56, "band_gap_with_spin_orbit_eV": 6.56}, "structure": {"cell": {"a": 5.39, "b": 6.883, "c": 18.934}, "sites": [["Na", "4a", 0.2194, 0.0597, 0.3098], ["Na", "4a", 0.24, 0.7759, 0.1344], ["Na", "4a", 0.2306, 0.4129, 0.4628], ["Na", "4a", 0.2449, 0.2882, 0.1226], ["P", "4a", 0.198, 0.473, 0.7899], ["P", "4a", 0.2475, 0.0254, 0.968], ["O", "4a", 0.0079, 0.0378, 0.4367], ["O", "4a", 0.0251, 0.9567, 0.9262], ["O", "4a", 0.0789, 0.9475, 0.7014], ["O", "4a", 0.1882, 0.3794, 0.3392], ["O", "4a", 0.2135, 0.5214, 0.2144], ["O", "4a", 0.2252, -0.002, 0.0467], ["F", "4a", 0.1856, 0.7314, 0.3185], ["F", "4a", 0.2429, 0.2585, 0.9589]], "relaxed_in": "r²SCAN", "starting_structure": "a calculated one from the Materials Project"}, "ground_state": {"method": "r²SCAN", "program": "dft", "energy_above_hull_meV_per_atom": 15, "band_gap_eV": 5.45, "magnetic_order": "none"}, "notes_on_the_results": {"notes": ["Spin–orbit coupling doesn't change the gap in r²SCAN on this structure, and so is taken not to change HSE06's."], "on_the_method": {"known_error": "In our tests on 19 crystals other than halides to which it gave over 6 eV, HSE06 missed the measured gap, mostly an edge of absorption, by 0.65 eV on average, and was usually too narrow."}}, "run_times": {"this_property": ["HSE06 single point with band energies (56 atoms, 12 k-points, bands at 7 k-points): 53 s on 32 vCPUs (AMD EPYC).", "r²SCAN+SOC single point with band energies (56 atoms, 16 k-points, with a search for the band edges over many further k-points): 5.1 min on 16 vCPUs (AMD EPYC).", "Together these used 1.8 vCPU-hours.", "Of these, the runs added for a study of the band edges with spin–orbit coupling (methods run: r²SCAN+SOC) used 81 vCPU-minutes.", "A calculation may also rest on runs that weren't added for it."]}}